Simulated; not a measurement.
{"property": "capture of carriers at a defect's level", "host": "monoclinic HfO₂", "formula": "HfO2", "space_group": "P2_1/c", "defect": "C on a site of O next to W on a site of Hf", "symbol": "C_O–W_Hf", "level": "(+2/+1)", "lies_on": "site 1 of O's 2 kinds (4 Hf at a mean 2.20 Å in the crystal)", "method": "Every value is calculated by DFT, and not measured, in our plane-wave PAW DFT code. Each is under its method's name: the screened hybrid HSE06; DD-r²SCAN, which is r²SCAN with a share of 1/ε∞ = 0.22 of unscreened exact exchange; the middle-range hybrid HISS; or plain r²SCAN, whose gap is too narrow. The cell has 144 sites, on r²SCAN's lattice, with one mean-value k-point and smooth cutoffs centred on 510 eV (HSE06 and HISS) and 540 eV (DD-r²SCAN and r²SCAN). Each charge's start came from a search of many sites, shapes and spins in r²SCAN and HSE06, on an earlier build. HSE06 relaxed those starts. To find two states that a downhill path joins, one charge's structure is then given the other charge and relaxed. Each method relaxed both states at those spins, and followed each along the line through the minima, with closed shells kept unpolarised. Lower electronic states were searched for at both minima's structures, and not at the other points. The points take a looser SCF tolerance than the default, which moved a test's energy by under 0.2 meV. Where the carrier leaves its orbital on the defect, the difference of the two curves is extended as a straight line. Levels have Kumagai and Oba's correction (Phys. Rev. B 89, 195205), and count from that method's own band edges. The ions beyond the cell are added, as a second vibration that a point charge displaces, to the relaxation energies, Huang–Rhys factors, light, barriers and cross-sections. Cross-sections follow Alkauskas, Yan and Van de Walle (Phys. Rev. B 90, 075202), on each method's anharmonic curves. All take HSE06's electron–phonon coupling with the bands within 26 meV of the edge, uncorrected for the cell's charge, and a point charge's Sommerfeld factor at HSE06's harmonic mean mass. That analysis is by our own code. There is no spin–orbit coupling, dispersion term, vibrational entropy or narrowing of the gap by vibrations.", "lab_check": {"result": "This kind missed most of the marks that were set before it was compared with measurements. Only its levels passed. The figures are HSE06's, mostly for Si, Ge and GaN, and no gate oxide or silicon nitride was checked.", "levels": "Passed in HSE06 and DD-r²SCAN, and missed in the other two. 55 of 57 were found, and missed by 0.13 eV on average (10% of the gap), and by up to 0.67. DD-r²SCAN's missed by 0.13, HISS's by 0.18 and r²SCAN's by 0.28. Differences within a host missed by 0.14 eV, which is 90% of their mean size, though those over 0.2 eV had the right sign in 93% of pairs. The only three in oxides (Ga₂O₃ and ZnO) were all about 0.4 eV too shallow (34 to 71% of their depth). HSE06's gaps of GaN and AlN are 8% too narrow, and the other hybrids' 5 to 16% too wide. Oxides' gaps may be further off.", "relaxation_energies": "Missed. 20 were too large by 0.17 eV on average (53% of the measured mean), as an offset and not a factor, and the other hybrids' were larger still. In GaN about 0.07 eV of that comes from how the measured ones are defined. Changes within a host were good to 28%, and those over 0.1 eV had the right sign in 96% of pairs. Ten phonon energies were 37% too low, largely as they leave out the ions beyond the cell.", "light": "Missed. All 16 energies were too low, by 0.45 eV on average (17%; DD-r²SCAN's missed by 12% and HISS's by 11%) and by up to 1.3 in ZnO, though changes over 0.2 eV within a host all had the right sign. Ten widths in GaN were within 11% on average, but their order was unreliable.", "cross_sections": "Missed badly. 30 of 44 got a value. The 16 that release under three times their relaxation energy were off by a median factor of 10, and by up to 10⁵. The other 14 were off by a median factor of about 6,000, and by up to 10¹⁰ or more, nearly all too low, as were all 7 at attractive centres.", "barriers": "Missed. The cross-sections' own had a value for only 11, which missed by 0.02 eV on average, or as much as their size. Of the 16 classical barriers on the curves, 8 were under 0.1 eV, and the rest were 0.12 to 2.3 eV. So a high barrier or a small cross-section here doesn't show that the real capture is slow."}, "known_error": "A random sample, of 69 levels of 25 defects, was repeated in HSE06 in a cell about twice as large, at one k-point. In gaps over 2 eV the levels moved by 0.3% of the gap on average, the relaxation energies by 1.5% of their mean and the barriers by 5% of theirs. In narrower gaps those were 1.3%, 7% and 27%, the last mostly in a few cases. Cross-sections typically moved under twofold, but at worst by over 10⁵ (in Ge). By the later, fuller set of those repeats, about one in nine distances between the minima, and one in seven Huang–Rhys factors, moved by 10% or more. Searching 26 crossings in all coordinates changed their barriers by about 20% of their mean, and lowered 5 by over 0.1 eV. In a small cell, VASP's HSE06 repeated 172 sums of the two relaxation energies to 0.3% of their mean in the wider gaps, and to 0.5% in the narrower. In one more it ended in another electronic state, and was 55% higher. A barrier that rests on an extended curve is rough. Searching 61 defects again, with three times the random moves, found a lower state at 7 of their 183 stable charges (4%).", "definitions": "Q is the mass-weighted distance along the straight line from the higher charge's minimum (x = 0) to the lower's (x = 1). A charge's relaxation energy is its energy at the other's structure above its own minimum. Its phonon energy is from the cell's curvature along Q about that minimum, and its Huang–Rhys factor counts the phonons in its relaxation. A barrier on the curves is the least classical energy at which the two states meet, with the carrier at its band's edge. Tunnelling or a crossing off the line can make a real activation energy far lower, and a repulsive centre's field adds to it. Marcus's is (released − λ)²/4λ, for the mean relaxation energy λ, where the two are within twofold. A capture is inverted if it releases more than the final charge's relaxation energy. Light's energies are vertical ones, between the level and that band's edge. They're given where they lie in the gap and both charges keep the carrier on the defect, and don't show that it glows. A width is at half height, for a Gaussian. It takes one vibration along the line for all those in the cell, and so is narrower than they would give wherever soft and stiff ones both take part. A cross-section is for direct capture by many phonons alone, into one final structure, and is the coefficient over √(3kT/m), with the density-of-states mass. It leaves out capture through excited or hydrogen-like states, other vibrations, Auger capture and light, so a real one can be far larger. The carrier is taken to be in its band, though many oxides trap holes by themselves. A host's atom between the sites, with an empty site beside it, has sometimes just swung aside by about 1 Å, with its bonds whole. A small v is a vacancy.", "notes_with_values_in_HSE06_unless_they_name_another_method": ["In this host HSE06 traps a hole with no defect, about 0.11 eV from its band's edge. So a defect binds one only by as much as its level is deeper than that.", "Some of these results are doubtful; see the notes after them."], "band_gap_eV": {"HSE06": 5.72, "DD-r²SCAN": 6.58, "HISS": 6.58, "r²SCAN": 4.59}, "level_above_valence_band_eV": {"HSE06": 2.26, "DD-r²SCAN": 2.55, "HISS": 2.78, "r²SCAN": 1.32}, "distance_between_the_minima_u½Å": {"HSE06": 5.23, "DD-r²SCAN": 5.17, "HISS": 5.19, "r²SCAN": 5.14}, "longest_move_of_an_atom_Å": {"HSE06": 0.5, "DD-r²SCAN": 0.49, "HISS": 0.51, "r²SCAN": 0.47}, "part_of_each_relaxation_energy_from_ions_beyond_the_cell_eV": 0.28, "states": [{"charge": 2, "net_spin_μB": 0, "structure_in_HSE06": "One C lies 0.57 Å from a 4-fold site of O, with 1 O at 1.55 Å, 1 W at 1.90 Å and 3 Hf at 2.36 to 2.70 Å. One W lies on a 7-fold site of Hf, with 6 O at 1.88 to 2.22 Å and 1 C at 1.90 Å. Those two atoms are 1.90 Å apart.", "relaxation_energy_eV": {"HSE06": 1.84, "DD-r²SCAN": 1.85, "HISS": 1.99, "r²SCAN": 1.49}, "phonon_energy_meV": {"HSE06": 40, "DD-r²SCAN": 40, "HISS": 43, "r²SCAN": 36}, "Huang_Rhys_factor": {"HSE06": 42.0, "DD-r²SCAN": 42.0, "HISS": 43.0, "r²SCAN": 37.0}}, {"charge": 1, "net_spin_μB": 1, "structure_in_HSE06": "One C lies on a 4-fold site of O, with 1 W at 1.91 Å, 3 Hf at 2.33 to 2.44 Å and 8 O at 2.44 to 2.94 Å. One W lies on a 7-fold site of Hf, with 6 O at 1.89 to 2.25 Å and 1 C at 1.91 Å. Those two atoms are 1.91 Å apart. Only an atom's twelve nearest neighbours are counted, and others may be as near as the last.", "relaxation_energy_eV": {"HSE06": 2.13, "DD-r²SCAN": 2.23, "HISS": 2.1, "r²SCAN": 2.32}, "phonon_energy_meV": {"HSE06": 32, "DD-r²SCAN": 33, "HISS": 34, "r²SCAN": 32}, "Huang_Rhys_factor": {"HSE06": 61.0, "DD-r²SCAN": 62.0, "HISS": 57.0, "r²SCAN": 68.0}}], "electron_capture": {"reaction": "C_O–W_Hf(+2) + e⁻ → C_O–W_Hf(+1)", "centre": "attractive", "energy_released_eV": {"HSE06": 3.46, "DD-r²SCAN": 4.03, "HISS": 3.8, "r²SCAN": 3.27}, "barrier_rests_on_an_extended_curve_in": "HSE06, DD-r²SCAN, HISS and r²SCAN", "barrier_on_the_curves_eV": {"HSE06": "0.0 to 0.2, by where the extension begins", "DD-r²SCAN": "0.1 to 0.4, by where the extension begins", "HISS": "0.0 to 0.2, by where the extension begins", "r²SCAN": 0.06}, "Marcus's_barrier_eV": {"HSE06": 0.27, "DD-r²SCAN": 0.48, "HISS": 0.38, "r²SCAN": 0.24}, "emitted_light_eV": {"HSE06": 1.32, "DD-r²SCAN": 1.79, "HISS": 1.7, "r²SCAN": 0.95}, "absorbed_light_that_frees_the_carrier_eV": {"HSE06": 5.29, "DD-r²SCAN": 5.87, "HISS": 5.79}, "doubts_on_the_cross_section": "An attractive centre often captures much faster through its hydrogen-like states. A value over 2.7e-14 cm² passes what s-wave scattering allows at 300 K, so it only shows that the capture is very fast.", "direct_multiphonon_cross_section_at_300_K_cm²": {"r²SCAN": 3.5e-14}, "in_HSE06": {"coupling_eV_per_u½Å": 0.012, "coupling_taken_at": "C_O–W_Hf(+1)", "Sommerfeld_factor_at_300_K": 21.0}}, "hole_capture": {"reaction": "C_O–W_Hf(+1) + h⁺ → C_O–W_Hf(+2)", "centre": "repulsive", "energy_released_eV": {"HSE06": 2.26, "DD-r²SCAN": 2.55, "HISS": 2.78, "r²SCAN": 1.32}, "barrier_on_the_curves_eV": {"HSE06": 0.09, "r²SCAN": 0.01}, "Marcus's_barrier_eV": {"HSE06": 0.01, "DD-r²SCAN": 0.03, "HISS": 0.07, "r²SCAN": 0.05}, "emitted_light_eV": {"HSE06": 0.43, "DD-r²SCAN": 0.71, "HISS": 0.79}, "its_width_at_0_K_eV": {"DD-r²SCAN": 0.44, "HISS": 0.45}, "absorbed_light_that_frees_the_carrier_eV": {"HSE06": 4.4, "DD-r²SCAN": 4.79, "HISS": 4.88, "r²SCAN": 3.64}, "doubts_on_the_cross_section": "In HSE06, DD-r²SCAN and HISS the curves cross close to the minimum at which the coupling was taken, where a coupling that is linear in the move vanishes, so the cross-section may be off tenfold or more, mostly by being too small.", "direct_multiphonon_cross_section_at_300_K_cm²": {"HSE06": 4.6e-20, "DD-r²SCAN": 3.8e-21, "HISS": 1.7e-21}, "its_range_among_the_hybrids_in_decades": 1.4, "in_HSE06": {"coupling_eV_per_u½Å": 0.016, "coupling_taken_at": "C_O–W_Hf(+1)", "Sommerfeld_factor_at_300_K": 0.0014, "coefficient_at_300_K_cm³_per_s": 3.1e-13, "cross_section_cm²": {"150 K": 3.5e-21, "450 K": 1.9e-19}, "its_activation_energy_near_300_K_eV": 0.09}}, "agreement_between_methods": {"the_level_lies": {"in the gap's lower half": "HSE06, DD-r²SCAN, HISS and r²SCAN"}, "the_electron's_capture_is": {"inverted": "HSE06, DD-r²SCAN, HISS and r²SCAN"}, "the_hole's_capture_is": {"inverted": "HSE06, DD-r²SCAN and HISS", "not inverted": "r²SCAN"}, "range_of_λ_among_the_hybrids_as_percent_of_its_mean": 3}, "atoms_in_HSE06": {"orbital_that_takes_the_carrier": "By Löwdin's projections at x = 0.4 and one k-point, which can make like atoms differ, it has 38% on C1 (mostly p), 16% on O1 (mostly p), 13% on W1 (mostly d) and 5% on Hf2 (mostly d), and 1% on the half of the atoms that is furthest from the defect.", "bonds_and_near_distances_that_change_most_Å_from_+2_to_+1": ["O1–C1 1.550 → 2.442", "O1–Hf5 2.809 → 2.271", "Hf3–C1 2.699 → 2.388", "O1–Hf4 2.328 → 2.157", "Hf2–C1 2.478 → 2.325", "O8–Hf1 2.025 → 2.106"], "columns": "atom | place at x = 0, in Å from the defect's middle | move to x = 1, in Å | moments at x = 0 and 1, in μB | Bader charges likewise", "nearest_atoms": ["C1 | 0.34 -0.49 0.74 | -0.12 -0.39 -0.07 | 0.00 0.54 | -0.78 -1.26", "W1 | -0.34 0.49 -0.74 | 0.08 -0.02 0.14 | 0.00 0.03 | 2.87 2.87", "O1 | 0.67 0.98 1.07 | 0.18 0.47 -0.04 | 0.00 0.09 | -1.18 -1.33", "O2 | -1.34 1.90 0.02 | -0.02 -0.04 0.06 | 0.00 0.01 | -1.25 -1.26", "O3 | -1.89 -0.62 -0.92 | 0.01 0.03 0.05 | 0.00 0.03 | -1.27 -1.27", "O4 | 1.20 1.52 -1.47 | 0.05 -0.05 -0.01 | 0.00 0.00 | -1.35 -1.34", "O5 | -0.96 1.00 -2.61 | 0.02 0.03 0.12 | 0.00 0.00 | -1.32 -1.31", "O6 | 0.77 -1.09 -1.82 | 0.02 0.00 0.00 | 0.00 0.03 | -1.38 -1.36", "Hf1 | 1.66 -0.08 2.66 | -0.08 0.08 -0.17 | 0.00 0.08 | 2.72 2.73", "Hf2 | 1.98 -2.12 -0.16 | -0.01 -0.03 -0.02 | 0.00 0.05 | 2.74 2.71", "Hf3 | -0.72 -2.59 2.07 | 0.03 -0.02 -0.02 | 0.00 0.03 | 2.74 2.72", "O7 | 2.71 -1.53 1.75 | -0.02 0.03 -0.03 | 0.00 0.01 | -1.36 -1.36", "Hf4 | -0.71 2.57 2.06 | 0.04 0.01 -0.01 | 0.00 0.01 | 2.78 2.78", "Hf5 | 2.07 3.07 -0.20 | -0.07 -0.04 0.06 | 0.00 0.01 | 2.74 2.77", "O8 | 2.34 -0.70 4.46 | -0.04 0.03 -0.11 | 0.00 0.00 | -1.35 -1.36"]}, "curves_in_HSE06": {"columns": "x | Q in u½Å | the cell's energy in eV above its own minimum, of C_O–W_Hf(+2) | of C_O–W_Hf(+1). Brackets mark a point that the curve leaves out, as one charge's electrons are changing their state there or before it, and a dash one that wasn't obtained.", "points": ["-0.48 | -2.51 | 2.690 | (5.263)", "-0.39 | -2.04 | 1.470 | (3.892)", "-0.28 | -1.49 | 0.633 | (2.887)", "-0.21 | -1.11 | 0.307 | (2.452)", "0.00 | 0.00 | 0.000 | (1.849)", "0.20 | 1.05 | 0.144 | (1.643)", "0.40 | 2.09 | 0.446 | 1.123", "0.60 | 3.14 | 0.800 | 0.513", "0.80 | 4.19 | 1.164 | 0.131", "1.00 | 5.23 | 1.551 | 0.000", "1.21 | 6.32 | 2.044 | 0.152", "1.41 | 7.38 | 2.715 | 0.621", "1.60 | 8.39 | 3.643 | 1.427", "1.80 | 9.39 | 4.930 | 2.633"]}, "host_crystal": {"primitive_cell_Å": ["5.1136 0.0000 -0.0068", "0.0000 5.1816 0.0000", "-0.8647 0.0000 5.2237"], "supercell_matrix": [[-1, 2, -1], [1, 2, 1], [2, -1, -1]], "nearest_image_Å": 12.4, "means_over_directions_in_r²SCAN": {"optical_permittivity": 4.55, "static_permittivity": 17.6, "mean_longitudinal_optical_phonon_meV": 83}, "masses_of_one_band_and_valley_in_HSE06": {"electron": {"density_of_states": 1.6, "harmonic_mean": 1.3}, "hole": {"density_of_states": 3.1, "harmonic_mean": 2.7}}}, "notes_on_the_results": {"notes_with_values_in_HSE06_unless_they_name_another_method": ["This C_O–W_Hf(+2) lies 0.28 eV above the lowest that was found at that charge, which lies on site 2 of O's 2 kinds (3 Hf at a mean 2.08 Å in the crystal). The level between the two charges' lowest states, which needs a change of site, is at 2.55 eV from the valence band's edge.", "At the other charge's structure C_O–W_Hf(+2) has a lower electronic state than the one whose values are given: by 0.14 eV in HSE06 (net spin 0 μB), 0.31 eV in DD-r²SCAN (net spin 2 μB), 0.22 eV in HISS (net spin 0 μB) and 0.17 eV in r²SCAN (net spin 0 μB).", "C_O–W_Hf(+1) is never the lowest charge (a negative U), by at least 0.30 eV: +2 and 0 are equal at 2.25 eV from the valence band's edge, though their lowest states and its own aren't all on one kind of site.", "In HSE06, DD-r²SCAN, HISS and r²SCAN the carrier changes its orbital on the defect between the minima. The curves keep to one orbital, so barriers beyond that change are less sure."]}, "run_times": ["HSE06 relaxation and search for lower electronic states in our DFT code, 4 runs (144 atoms): 32 to 46 s each on one H100.", "HSE06 in our DFT code: both charges' relaxations, the points of both curves, and the searches for lower electronic states (144 atoms): 296 s on one H100.", "HSE06 relaxation of the perfect supercell, and band edges in the primitive cell, in our DFT code (144 atoms): 19 s on one H200.", "HSE06 electron–phonon couplings with the band edges in our DFT code (144 atoms): 171 s on one H100.", "DD-r²SCAN in our DFT code: both charges' relaxations, the points of both curves, and the searches for lower electronic states (144 atoms): 430 s on one H100.", "DD-r²SCAN relaxation of the perfect supercell, and band edges in the primitive cell, in our DFT code (144 atoms): 17 s on one H200.", "HISS in our DFT code: both charges' relaxations, the points of both curves, and the searches for lower electronic states (144 atoms): 389 s on one H100.", "HISS relaxation of the perfect supercell, and band edges in the primitive cell, in our DFT code (144 atoms): 49 s on one H200.", "r²SCAN in our DFT code: both charges' relaxations, the points of both curves, and the searches for lower electronic states (144 atoms): 1,457 s on 32 vCPUs (Intel Xeon 6975P-C).", "r²SCAN relaxation of the perfect supercell, and band edges in the primitive cell, in our DFT code (144 atoms): 20 s on 32 vCPUs (AMD EPYC)."]}